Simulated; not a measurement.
{"formula": "BaCoZn2Ge", "space_group": "P4/mmm", "property": "relaxed structure and formation energy", "method": {"name": "r²SCAN", "program": "dft", "known_error": "On magnetic metals in our tests, it missed measured formation enthalpies by 0.08 eV per atom and volumes by 2% on average. Its competing phases and elements may have used any of our builds. Put on one zero, their energies agreed within 0.13 meV per atom in nine of ten, but about one magnetic run in fifty ended in another state."}, "notes": ["A learned potential took the relaxation's first steps, and DFT finished it. No distortion of lower symmetry was looked for, except any that an order of spins or orbitals brings, so the crystal may be unstable against one.", "The hull is built from a list of measured and predicted phases of these elements, in the same method. Most of those were relaxed by a learned potential and then loosely by DFT, which in a few left the potential's cell as it was.", "In our tests the cohesive energies of 22 transition metals missed by 0.4 eV per atom on average, and a compound carries its elements' errors in proportion.", "The states at the Fermi level are averaged over about 0.1 eV.", "Our list of phases has no other structure of this formula, so none was compared.", "r²SCAN puts the magnetic metals Cr, Fe and Co too low in energy beside many of their compounds, so one that has been made can seem unstable, most of all where that element is among its competing phases. In our tests, the formation energies of CoSb, Co₂P, Zr₂Co, HfCo₂, FeGe, FeSi and Cr₃Si lay about 0.1 to 0.2 eV per atom above measured ones, but those of Pt's alloys with Cr or Fe (CrPt₃, FePt, FePt₃ and Fe₃Pt) lay about as far below.", "r²SCAN can give a metal moments that are too large, or that the real one lacks, and can choose the wrong order."], "values": {"formation_energy_eV_per_atom": -0.201, "energy_above_hull_meV_per_atom": 183, "cohesive_energy_eV_per_atom": 2.92, "band_gap_eV": 0.0, "states_at_fermi_level_per_eV_per_atom": 0.41, "unenhanced_sommerfeld_coefficient_mJ_per_K2_per_mol_of_atoms": 0.97, "density_g_per_cm3": 6.43, "volume_Å3_per_atom": 20.66, "magnetic_order": "ferromagnetic", "kind_of_order_is_decided_in_this_method": true, "net_moment_μB_per_formula_unit": 0.94, "dimensions_of_bonding": 3, "is_polar": false, "nearest_neighbours_Å": {"Co–Ge": 2.27, "Co–Zn": 2.38, "Ba–Zn": 3.29}, "neighbours": {"Ba": "8 Zn at 3.29 Å and 4 Ge at 3.37 Å [cuboctahedron]", "Co": "2 Ge at 2.27 Å and 4 Zn at 2.38 Å", "Zn": "2 Co at 2.38 Å (180° apart), 4 Ba at 3.29 Å and 4 Ge at 3.29 Å", "Ge": "2 Co at 2.27 Å (180° apart), 8 Zn at 3.29 Å and 4 Ba at 3.37 Å"}, "shortest_distances_of_other_pairs_Å": {"Zn–Zn": 3.37}, "lowest_mixture_of_other_formulas": [{"formula": "BaZnGe", "space_group": "P6_3/mmc", "share_of_atoms": 0.382, "formation_energy_eV_per_atom": -0.596, "structure_is_from": "the Materials Project"}, {"formula": "BaZn13", "space_group": "Fm-3c", "share_of_atoms": 0.255, "formation_energy_eV_per_atom": -0.216, "structure_is_from": "the Materials Project"}, {"formula": "Co", "share_of_atoms": 0.2}, {"formula": "Ba3Zn2Ge4", "space_group": "C2/m", "share_of_atoms": 0.164, "formation_energy_eV_per_atom": -0.62, "structure_is_from": "Alexandria"}], "energy_above_that_mixture_meV_per_atom": 183}, "structure": {"cell": {"a": 4.767, "c": 4.544}, "sites": [["Ba", "1a", 0, 0, 0], ["Co", "1d", 0.5, 0.5, 0.5], ["Zn", "2e", 0, 0.5, 0.5], ["Ge", "1c", 0.5, 0.5, 0]], "relaxed_in": "r²SCAN", "before_relaxation": {"source": "a calculated one from the Alexandria database", "space_group": "P4/mmm", "cell": {"a": 4.809, "c": 4.574}, "sites": [["Ba", "1a", 0, 0, 0], ["Co", "1d", 0.5, 0.5, 0.5], ["Zn", "2e", 0, 0.5, 0.5], ["Ge", "1c", 0.5, 0.5, 0]]}}, "notes_on_the_results": {"notes": ["The formation energy is relative to bcc Ba, ferromagnetic fcc Co (lower in r²SCAN than its usual form), hcp Zn and diamond Ge."]}, "run_times": {"relaxation_and_ground_state": ["The learned potential PET-OMat, first guess at the structure, which DFT may not use (5 atoms): 10 s on 4 vCPUs (Intel Xeon).", "r²SCAN single point, 12 runs: from 6 s (5 atoms, 320 k-points, light settings) to 29 s (10 atoms, 192 k-points, spin-polarised, light settings) on 4 vCPUs (Intel Xeon), summing to 3.3 min.", "r²SCAN single point, 3 runs (spin-polarised): from 19 s (10 atoms, 448 k-points) to 51 s (20 atoms, 224 k-points) on 16 vCPUs (Intel Xeon), summing to 90 s.", "r²SCAN relaxation (5 atoms, 360 k-points, spin-polarised, 5 steps): 30 s on 4 vCPUs (Intel Xeon).", "r²SCAN relaxation (10 atoms, 180 k-points, spin-polarised, 4 steps): 17 s on 16 vCPUs (Intel Xeon).", "r²SCAN single point with band energies (5 atoms, 896 k-points, bands at 210 k-points, spin-polarised): 15 s on 16 vCPUs (Intel Xeon).", "Together these used 49 vCPU-minutes."]}}